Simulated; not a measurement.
{"formula": "NH4Sn(SO4)F", "space_group": "P2_1/c", "property": "orbital make-up of the electronic states", "method": {"name": "r²SCAN+rVV10, with Löwdin's projections of the states", "program": "our DFT code", "known_error": "In our tests on 61 crystals, our DFT code and VASP agreed within 0.05 eV on a centre and 1 point on a share nine times in ten, but another choice of orbitals often changes a share by 10 to 60% of itself, and typically moves a centre by 0.1 eV, or by 0.3 for an early metal's d and 0.7 for a metal's p."}, "notes": ["Our DFT code projects the states on free atoms' orbitals, made orthogonal by Löwdin's method, and our own script averages over energy, so counts and shares are approximate.", "A shell's centre is the mean energy of the middle 80% of its filled states, over all its element's atoms, and its marks are the means around their 10% and 90% points. Its count includes its share of the bonds, so a formally empty shell has one too.", "What a shell has below the lowest energy that is counted, as in the 2s bands of N, O and F, is left out, so its count can be short.", "Energies are from the valence-band top, and states are counted down to −12 eV, or −17 for Sn 5s. A shell may have gaps between its marks, so its centre is a mean and needn't be a level. Weight in a distant band can pull a mark far out, and the centre too.", "The shares of the highest filled and the lowest empty state are means over any states that are degenerate with them. Those within 0.3 eV can differ, since a flatter band nearby can outweigh that state.", "The rest of the states lies in shells that aren't named, such as most elements' outer s, or in no orbital, as between the atoms.", "These states are calculated without spin–orbit coupling, which would split Sn 5p.", "The remaining notes are on the crystal's structure and ground state.", "The gap in r²SCAN+rVV10 is typically 20 to 30% too narrow, by our tests."], "caution": "The crystal's structure or ground state is in some doubt; see the notes after the results.", "values": {"filled_shells": {"N 2p": {"electrons_per_atom": 4.2, "centre_eV": -7.2, "lower_mark_eV": -7.7, "upper_mark_eV": -5.0}, "H 1s": {"electrons_per_atom": 0.4, "centre_eV": -7.37, "lower_mark_eV": -7.8, "upper_mark_eV": -6.6}, "Sn 5s": {"electrons_per_atom": 1.7, "centre_eV": -2.89, "lower_mark_eV": -8.0, "upper_mark_eV": -0.1}, "Sn 5p": {"electrons_per_atom": 1.0, "centre_eV": -3.29, "lower_mark_eV": -8.1, "upper_mark_eV": -0.1}, "S 3p": {"electrons_per_atom": 1.2, "centre_eV": -6.66, "lower_mark_eV": -7.8, "upper_mark_eV": -4.4}, "O 2p": {"electrons_per_atom": 4.9, "centre_eV": -3.45, "lower_mark_eV": -7.5, "upper_mark_eV": -1.1}, "F 2p": {"electrons_per_atom": 5.6, "centre_eV": -3.37, "lower_mark_eV": -5.4, "upper_mark_eV": -2.5}}, "shares_within_0.3_eV_of_the_valence_band_top_percent": {"O 2p": 40, "Sn 5s": 38, "Sn 5p": 13, "F 2p": 6, "the rest": 2}, "shares_within_0.3_eV_of_the_conduction_band_bottom_percent": {"Sn 5p": 75, "O 2p": 7, "F 2p": 2, "H 1s": 2, "the rest": 13}, "shares_of_the_highest_filled_state_percent": {"O 2p": 42, "Sn 5s": 36, "Sn 5p": 14, "F 2p": 5, "the rest": 2}, "shares_of_the_lowest_empty_state_percent": {"Sn 5p": 74, "O 2p": 7, "F 2p": 2, "H 1s": 2, "the rest": 14}}, "structure": {"cell": {"a": 4.79, "b": 13.935, "c": 8.107, "beta": 89.87}, "sites": [["N", "4e", 0.2354, 0.0518, 0.2399], ["H", "4e", 0.048, 0.0743, 0.2885], ["H", "4e", 0.2325, 0.06, 0.1138], ["H", "4e", 0.2641, -0.0198, 0.2645], ["H", "4e", 0.3979, 0.0902, 0.2901], ["Sn", "4e", 0.1823, 0.7388, 0.9757], ["S", "4e", 0.2793, 0.1443, 0.765], ["O", "4e", 0.1231, 0.1307, 0.6063], ["O", "4e", 0.2045, 0.2405, 0.8323], ["O", "4e", 0.2161, 0.0674, 0.8805], ["O", "4e", 0.4162, 0.6439, 0.7753], ["F", "4e", 0.2708, 0.6309, 0.1363]], "relaxed_in": "r²SCAN+rVV10", "starting_structure": "a measured one from the Crystallography Open Database"}, "ground_state": {"method": "r²SCAN+rVV10", "program": "our DFT code", "energy_above_hull_meV_per_atom": 45, "magnetic_order": "none"}, "notes_on_the_results": {"notes": ["The remaining notes are on the crystal's structure and ground state.", "Learned potentials relaxed some other structures of this formula and put them higher, and DFT didn't calculate them, so one may still be lower."]}, "run_times": {"this_property": ["Our DFT code, r²SCAN+rVV10 single point with density of states (48 atoms, 54 k-points, 336-point k-mesh for the density of states): 98 s on 16 vCPUs (AMD EPYC)."]}}